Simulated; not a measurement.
{"title": "Dissociative adsorption, on bare Si(100), with buckled dimers (p(2×2)): W(NtBu)₂(NMe₂)₂ dissociates at its bond to NMe₂", "sort": "dissociative adsorption", "process": "Steps of this sort occur in chemical vapour and atomic layer deposition. These molecules and this surface are one of many combinations that were calculated for comparison, and need not be a working process.", "equation": "W(NtBu)₂(NMe₂)₂ → W(NtBu)₂(NMe₂)* + NMe₂*", "notation": "A star marks what is bound to the surface. NtBu is tert-butylimido and NMe₂ is dimethylamido.", "surface": "bare Si(100), with buckled dimers (p(2×2))", "molecules": ["W(NtBu)₂(NMe₂)₂, bis(tert-butylimido)bis(dimethylamido)tungsten (BTBMW)"], "series": [{"series": "on several surfaces: W(NtBu)₂(NMe₂)₂ dissociates at its bond to NMe₂", "what_changes": "the surface", "here": "bare Si(100), with buckled dimers (p(2×2))"}], "method": {"slab": "The slab was cut from the bulk crystal, with 7 atomic layers and an H-capped back. The lowest 2 layers and their H are held. The cell has r²SCAN+rVV10's own lattice constants. The p(2×2) buckling stands in for the real face's closely related c(4×2). For this record DFT relaxed all but the 32 held atoms of the slab's 72 (Si₅₆H₁₆), in a periodic cell of 10.87 by 10.87 Å at 90° (1.18 nm²) that is 32.5 Å high. Any DFT that went into making the slab beforehand, as for its lattice constants, was done in our DFT code, another plane-wave PAW code.", "dft": "Plane-wave PAW DFT in VASP 6.6.1, with a cutoff of 500 eV, a 2×2 mesh of k-points shifted from Γ by 0.5 and 0.5 of a step, Gaussian smearing of 0.01 eV and a dipole correction. Each gas is one molecule in a box, at the same cutoff. The PAW datasets are VASP's C_GW_new, H_GW, N_GW_new, Si and W_sv_GW, whose projectors are applied in real space on slabs. Structures were converged on r²SCAN+rVV10's own forces, to 0.03 eV/Å unless a doubt says otherwise, by our optimiser, in which a learned potential only chooses the next point. Each energy is then a single point from a fresh start, with its total moment held at a whole number. Where a closed shell on a slab had orbitals that polarise easily, or a narrow gap, a start with opposed moments was tried too, and a triplet if that won, if the gap was narrow or, in r²SCAN+rVV10, if one atom had filled and empty levels close together. A molecule with a small gap was tried at other total moments. Other methods began from r²SCAN+rVV10's moments, and on a slab kept an open shell's total. The lowest state is given, and that search can miss a lower one. The values in HSE06-D3(BJ), rev-vdW-DF2 and RPBE are such single points on r²SCAN+rVV10's structures, and not those methods' own minima or saddles. RPBE has no dispersion term, so can put a state that dispersion binds, as it does a large adsorbed molecule, far too high. Short launches in RPBE start each run, seed its spins, and print the charges of r²SCAN+rVV10's orbitals, which they then hold still. Their energies and forces, of which VASP can warn, aren't used.", "search": "Paths were searched with the potential PET-MAD (PET-MAD-S 1.6, learned from r²SCAN without spin), with D3(BJ) added. From 8 choices of reacting atoms it relaxed 214 poses with the bonds half made, tried to climb from 32 of them to saddles, and drove the bonds from 20 other starts, and found 16 paths, repeats included. The choices were of these sorts: with the molecule's W brought to a Si atom bonded to three Si, and its N to a Si atom bonded to three Si, across the bond between those; with the molecule's W brought to a Si atom bonded to three Si, and its N to a Si atom bonded to three Si. A second learned potential made 169 further searches for saddles and relaxed 200 poses of the adsorbed gas. The path that is given began as the second potential's proposal. 6 of the lowest paths were then tried in DFT. The record gives one that runs downhill from the gas if there is one, and otherwise the lowest, preferring those without side reactions. Each saddle has a negative curvature in DFT, and was followed down on both sides. A lower path, or another reaction altogether, may exist. Any barrier between the gas and the path's start wasn't searched for in DFT.", "zero_point_terms": "They are harmonic, from the vibrations of 19 atoms at and around the reacting bonds, with all the others held. Each is for r²SCAN+rVV10's own states, and needn't suit a method whose value is between others. None is given for a value whose free molecule isn't wholly among those atoms. DFT's are from central differences of 0.03 Å, which soften the turning of an X–H, so that a free H₂'s or HF's reads up to about 200i cm⁻¹. "}, "known_errors": ["This sort of step missed our check against measurements. Against 2 measured activation energies of water's and methanol's sticking on Si(001), with zero-point terms added, r²SCAN+rVV10 was off by 0.45 eV on average (123% of their mean size), and too low in each. On the same structures the error was 0.27 eV (74%) in HSE06-D3(BJ), 0.33 eV (92%) in rev-vdW-DF2, 0.15 eV (40%) in RPBE. An apparent activation energy of sticking is only a rough measure of the saddle's energy from the gas. No precursor was checked. These checks, and any counts of repeated searches, are from calculations in our DFT code, another code. On our DFT code's structures for 81 cases, VASP's barriers and energies differed from that code's by a mean 0.016 eV in r²SCAN+rVV10 (1.4% of their mean size), by 0.009 eV or less in HSE06-D3(BJ) and RPBE (under 1%), and by 0.031 eV in rev-vdW-DF2 (3%). In the 38 quickest of 64 cases that were repeated whole, r²SCAN+rVV10's values differed by a median 0.013 eV (1%). But three of those searches ended with another path or site, and had values up to fourfold, or 1.5 eV, apart.", "In 97 random steps of this kind, searched with one potential, a second search with twice the tries found a path more than 0.1 eV lower, or one with no barrier, in 16, where barriers averaged 0.9 eV. Three slower ones hadn't ended, and neither search can find a mechanism that wasn't among its routes.", "In our DFT code, a finer k-mesh moved barriers and reaction energies by under 0.01 eV on average (under 1%), and by 0.17 eV at most.", "Energies are electronic ones, extrapolated to no smearing, with no zero-point, thermal or entropy terms and no spin–orbit coupling. They hold for this slab and coverage, and the slab's size wasn't varied for this case."], "doubts": ["Some of these results are doubtful; see the notes after them."], "reacting_bonds": {"site_and_mechanism": "with the molecule's W brought to a Si atom bonded to three Si, and its N to a Si atom bonded to three Si, across the bond between those", "bonds_to_form": ["W73–Si50", "N112–Si53"], "bonds_to_break": ["W73–N112"], "bonds_free_to_break_or_stay": ["Si50–Si53"]}, "outcome": "One saddle was found on the path.", "values": [{"quantity": "barrier", "definition": "The energy of the saddle less that of the adsorbed complex. The path itself starts 1.15 eV above the latter, and no barrier between those two was calculated.", "eV": {"r²SCAN+rVV10": 1.44, "HSE06-D3(BJ)": 1.41, "rev-vdW-DF2": 1.1, "RPBE": 0.71}, "agreement": "The slab's 3 methods with dispersion span 0.34 eV, or 24% of r²SCAN+rVV10's value.", "zero_point_term_to_add_eV": {"r²SCAN+rVV10": -0.03}}, {"quantity": "saddle's energy from the gas", "definition": "The energy of the saddle less that of the reactants apart. It's negative where the saddle lies below the gas's level.", "eV": {"r²SCAN+rVV10": -3.01, "HSE06-D3(BJ)": -3.26, "rev-vdW-DF2": -2.75, "RPBE": -0.08}, "agreement": "The slab's 3 methods with dispersion agree on the sign, and span 0.51 eV, or 17% of r²SCAN+rVV10's value. RPBE, without dispersion, has the same sign as r²SCAN+rVV10."}, {"quantity": "reverse barrier", "definition": "The energy of the saddle less that of the path's end.", "eV": {"r²SCAN+rVV10": 0.92, "HSE06-D3(BJ)": 1.05, "rev-vdW-DF2": 0.8, "RPBE": 0.72}, "agreement": "The slab's 3 methods with dispersion span 0.25 eV, or 27% of r²SCAN+rVV10's value.", "zero_point_term_to_add_eV": {"r²SCAN+rVV10": 0.0}}, {"quantity": "adsorption energy, with the surface already a radical", "definition": "The energy of the adsorbed complex less that of the reactants apart. In that state the surface already has unpaired spins, so the gas isn't merely adsorbed. Only places near the reacting sites were searched.", "eV": {"r²SCAN+rVV10": -4.45, "HSE06-D3(BJ)": -4.67, "rev-vdW-DF2": -3.85, "RPBE": -0.79}, "agreement": "The slab's 3 methods with dispersion agree on the sign, and span 0.82 eV, or 18% of r²SCAN+rVV10's value. RPBE, without dispersion, has the same sign as r²SCAN+rVV10."}, {"quantity": "reaction energy", "definition": "The energy of the path's end less that of the reactants apart. It's negative where the step releases energy. The product is the minimum in which this path ends, and may not be the lowest.", "eV": {"r²SCAN+rVV10": -3.93, "HSE06-D3(BJ)": -4.31, "rev-vdW-DF2": -3.56, "RPBE": -0.8}, "agreement": "The slab's 3 methods with dispersion agree on the sign, and span 0.75 eV, or 19% of r²SCAN+rVV10's value. RPBE, without dispersion, has the same sign as r²SCAN+rVV10."}, {"quantity": "reaction energy to the lowest product found", "definition": "The same equation's energy, to the lowest product of a separate search over sites and conformers, which a learned potential proposed and DFT relaxed. No path to that product was calculated. This case's series take this value. Its route or site, before it relaxed: with the molecule's W brought to a Si atom bonded to three Si, and its N to a Si atom bonded to three Si. In it Si49 is bonded to N112, Si48, Si41 and Si52; Si50 is bonded to Si41, Si53, Si42 and W73; W73 is bonded to N78, N92, N103, Si50 and Si42; N112 is bonded to C111, C113 and Si49.", "eV": {"r²SCAN+rVV10": -4.35, "HSE06-D3(BJ)": -4.74, "rev-vdW-DF2": -4.03, "RPBE": -1.35}, "agreement": "The slab's 3 methods with dispersion agree on the sign, and span 0.71 eV, or 16% of r²SCAN+rVV10's value. RPBE, without dispersion, has the same sign as r²SCAN+rVV10."}], "notes": ["In the potential, 2 of the 16 paths that were found reached the product with no saddle.", "The first search's path had its top at -3.01 eV from the reactants apart in r²SCAN+rVV10, and a saddle at which none of the step's bonds was clearly changing. So the search was repeated from another seed. That gave a path whose saddles and end reach -3.03 eV, and whose last energy, with any further reactions, is -3.95 eV. It was less sound or not clearly better, so this record gives the first. The first's last energy is -3.93 eV.", "No rate is given, since the barrier or the vibrations that were calculated don't support one.", "HSE06-D3(BJ)'s exact exchange is on VASP's coarser grid (PRECFOCK = Fast). "], "states": {"about": "All of these are r²SCAN+rVV10's, unless a key names another method. An atom's number is its place in the cell, and a bonded neighbour is any atom within about 1.3 times the sum of the covalent radii, which at a saddle can be a mere contact. Energies count from the surface before the step, with any arriving gas far away. An imaginary wavenumber is from DFT's curvature along a direction that the optimiser's model gave, so its size is roughly a lower limit. An atom's moment is that within its Voronoi cell. A slab's gap and edges are those of the whole thin slab at its k-points, surface states and underside included, so they aren't the material's own. Those points omit Γ, so they can overstate even the slab's gap, and serve only to compare states. Where a molecule has no bound empty level, its LUMO is a state of its box. The dipole is the whole cell's, and is positive where its positive end is on top. Bader's charges are left out where their basins were doubtful, and on a slab with covalent bonds between like atoms, where their signs can mislead. Hirshfeld's are on another scale, and are usually several times smaller. ", "in_order": [{"state": "the surface before the step", "is": "a minimum", "lengths_Å": {"Si50–Si53": 2.34}, "bonded_neighbours_Å": {"Si50": "Si53 2.34, Si42 2.38, Si41 2.38", "Si53": "Si44 2.33, Si45 2.33, Si50 2.34"}, "hirshfeld_charges_e": {"Si50": -0.08, "Si53": 0.1}, "gap_eV": {"r²SCAN+rVV10": 0.44, "HSE06-D3(BJ)": 0.8}, "band_edges_from_the_vacuum_eV": {"r²SCAN+rVV10": {"highest_filled": -5.35, "lowest_empty": -4.91}, "HSE06-D3(BJ)": {"highest_filled": -5.51, "lowest_empty": -4.71}}, "dipole_e_Å": -0.22}, {"state": "the arriving gas", "is": "a molecule of WC₁₂H₃₀N₄", "lengths_Å": {"W73–N112": 1.97}, "bonded_neighbours_Å": {"W73": "N78 1.77, N92 1.77, N103 1.96, N112 1.97", "N112": "C113 1.45, C111 1.45, W73 1.97"}, "hirshfeld_charges_e": {"N112": -0.21}, "homo_lumo_gap_eV": {"r²SCAN+rVV10": 4.01, "HSE06-D3(BJ)": 4.63}}, {"state": "the adsorbed complex", "is": "a minimum off the path, the lowest that was found with the gas whole, which may lie at another site", "energy_eV": -4.45, "lengths_Å": {"W73–N112": 2.25, "N78–Si50": 1.77, "N112–Si53": 1.85}, "bonded_neighbours_Å": {"Si50": "N78 1.77, Si41 2.36, Si42 2.40, Si53 2.41", "Si53": "N112 1.85, Si44 2.31, Si45 2.36, Si50 2.41", "W73": "N92 1.73, N78 2.05, N112 2.25, N103 2.27, Si52 2.65", "N78": "C75 1.49, Si50 1.77, W73 2.05", "N112": "C113 1.48, C111 1.48, Si53 1.85, W73 2.25"}, "hirshfeld_charges_e": {"Si50": 0.1, "Si53": 0.1, "N78": -0.29, "N112": -0.14}, "moments_muB": {"cell": 0.0, "W73": 0.76, "Si55": -0.54}, "gap_eV": {"r²SCAN+rVV10": 0.52, "HSE06-D3(BJ)": 0.79}, "dipole_e_Å": 0.96, "other_bonds_since_the_reactants": "Si49–N103, Si50–N78 and Si52–W73 formed"}, {"state": "the path's start", "is": "a minimum", "energy_eV": -3.31, "lengths_Å": {"W73–Si50": 3.28, "N112–Si53": 1.91, "W73–N112": 2.23, "Si50–Si53": 2.38}, "other_bonds_since_the_reactants": "Si49–N103 and Si52–W73 formed"}, {"state": "the saddle", "is": "a saddle", "energy_eV": -3.01, "lengths_Å": {"W73–Si50": 2.77, "N112–Si53": 1.85, "W73–N112": 2.46, "Si50–Si53": 2.34}, "angles_deg": {"N112–W73–Si50": 70, "Si53–Si50–W73": 83, "W73–N112–Si53": 103, "Si50–Si53–N112": 91}, "bonded_neighbours_Å": {"Si50": "Si41 2.34, Si42 2.34, Si53 2.34, W73 2.77", "Si53": "N112 1.85, Si50 2.34, Si44 2.35, Si45 2.38", "W73": "N78 1.74, N92 1.79, N103 2.18, N112 2.46, Si50 2.77", "N112": "C111 1.48, C113 1.48, Si53 1.85, W73 2.46"}, "hirshfeld_charges_e": {"Si50": -0.1, "Si53": 0.1, "N112": -0.15}, "gap_eV": {"r²SCAN+rVV10": 0.53, "HSE06-D3(BJ)": 0.89}, "dipole_e_Å": 0.84, "other_bonds_since_the_reactants": "Si49–N103 formed"}, {"state": "the path's end", "is": "a minimum", "energy_eV": -3.93, "lengths_Å": {"W73–Si50": 2.54, "N112–Si53": 1.75, "W73–N112": 4.18, "Si50–Si53": 2.42}, "bonded_neighbours_Å": {"Si50": "Si42 2.36, Si41 2.41, Si53 2.42, W73 2.54", "Si53": "N112 1.75, Si44 2.35, Si45 2.38, Si50 2.42", "W73": "N92 1.75, N78 1.76, N103 2.17, Si50 2.54, Si41 3.09", "N112": "C111 1.45, C113 1.45, Si53 1.75"}, "hirshfeld_charges_e": {"Si50": -0.08, "Si53": 0.13, "N112": -0.17}, "gap_eV": {"r²SCAN+rVV10": 0.62, "HSE06-D3(BJ)": 0.99}, "dipole_e_Å": 0.77, "other_bonds_since_the_reactants": "Si41–W73 and Si49–N103 formed"}]}, "structures": {"about": "Positions in Å of the reacting groups and the atoms that hold them, with the vacuum along +z. The slab is periodic in its plane, so two bonded atoms may be printed a cell apart. The minima and saddles are r²SCAN+rVV10's.", "the path's start": "Si41 4.20 6.74 13.59; Si42 6.76 9.34 13.80; Si44 6.69 4.17 13.52; Si45 9.46 6.90 13.84; Si49 3.34 4.92 14.77; Si50 5.79 7.60 15.09; Si52 5.08 3.35 14.98; Si53 7.48 5.95 14.80; W73 5.42 5.17 17.27; C74 6.70 7.66 20.10; C75 5.39 7.63 19.31; C76 5.20 8.98 18.61; C77 4.23 7.39 20.30; N78 5.42 6.57 18.35; H79 7.54 7.93 19.46; H80 6.91 6.68 20.55; H81 6.63 8.40 20.91; H82 4.24 9.02 18.08; H83 5.23 9.79 19.34; H84 5.99 9.14 17.87; H85 4.38 6.45 20.83; H86 3.27 7.35 19.78; H87 4.19 8.21 21.02; C88 5.07 3.64 20.66; C89 5.37 2.85 19.39; C90 6.73 2.15 19.50; C91 4.27 1.80 19.14; N92 5.40 3.73 18.25; H93 5.83 4.41 20.82; H94 4.09 4.12 20.59; H95 5.06 2.97 21.53; H96 6.96 1.62 18.57; H97 7.52 2.87 19.71; H98 6.70 1.41 20.31; H99 3.29 2.27 19.09; H100 4.26 1.08 19.96; H101 4.45 1.27 18.20; C102 2.45 4.38 17.34; N103 3.29 5.37 16.62; C104 2.67 6.70 16.82; H105 1.41 4.48 17.02; H106 2.79 3.37 17.12; H107 2.52 4.56 18.42; H108 1.67 6.72 16.36; H109 3.29 7.48 16.36; H110 2.56 6.91 17.89; C111 8.26 3.96 16.63; N112 7.54 5.27 16.59; C113 8.34 6.22 17.41; H114 7.69 3.20 16.08; H115 8.38 3.64 17.66; H116 9.25 4.07 16.17; H117 7.91 7.22 17.32; H118 9.37 6.24 17.05; H119 8.32 5.91 18.46", "the saddle": "Si41 4.17 6.70 13.61; Si42 6.78 9.41 13.75; Si44 6.66 4.11 13.67; Si45 9.48 6.92 13.82; Si49 3.39 4.82 14.81; Si50 5.88 7.60 14.92; Si52 5.09 3.18 15.18; Si53 7.54 5.96 14.81; W73 5.07 6.16 17.14; C74 5.54 9.38 19.20; C75 4.33 8.99 18.34; C76 4.17 9.99 17.18; C77 3.05 9.00 19.19; N78 4.55 7.68 17.80; H79 6.45 9.36 18.59; H80 5.66 8.68 20.03; H81 5.41 10.39 19.60; H82 3.33 9.69 16.54; H83 3.98 10.99 17.57; H84 5.08 10.02 16.57; H85 3.10 8.24 19.98; H86 2.17 8.82 18.57; H87 2.93 9.98 19.66; C88 4.31 5.59 20.66; C89 5.39 4.78 19.93; C90 6.74 5.10 20.58; C91 5.10 3.28 20.06; N92 5.41 5.09 18.53; H93 4.52 6.66 20.57; H94 3.32 5.41 20.24; H95 4.28 5.33 21.72; H96 7.55 4.51 20.13; H97 6.98 6.16 20.47; H98 6.71 4.87 21.65; H99 4.11 3.04 19.67; H100 5.14 2.97 21.11; H101 5.84 2.70 19.50; C102 2.59 4.33 17.43; N103 3.09 5.44 16.58; C104 2.05 6.50 16.57; H105 1.63 3.98 17.05; H106 3.31 3.51 17.41; H107 2.47 4.69 18.46; H108 1.13 6.10 16.14; H109 2.38 7.35 15.97; H110 1.86 6.84 17.59; C111 7.99 4.37 17.06; N112 7.43 5.67 16.64; C113 8.13 6.74 17.39; H114 7.49 3.56 16.54; H115 7.84 4.23 18.13; H116 9.07 4.33 16.84; H117 7.78 7.72 17.06; H118 9.21 6.69 17.23; H119 7.92 6.62 18.46", "the path's end": "Si41 4.20 6.71 13.73; Si42 6.79 9.41 13.76; Si44 6.67 4.09 13.75; Si45 9.47 6.91 13.76; Si49 3.35 4.77 14.83; Si50 6.01 7.58 15.04; Si52 5.08 3.13 15.25; Si53 7.69 5.85 14.94; W73 4.28 6.98 16.80; C74 4.09 9.81 19.11; C75 2.97 9.47 18.13; C76 2.57 10.72 17.35; C77 1.74 8.92 18.87; N78 3.42 8.46 17.19; H79 4.99 10.12 18.57; H80 4.34 8.93 19.72; H81 3.78 10.61 19.78; H82 1.75 10.48 16.67; H83 2.22 11.50 18.03; H84 3.43 11.12 16.79; H85 1.99 7.99 19.39; H86 0.93 8.73 18.17; H87 1.40 9.66 19.61; C88 4.32 5.92 20.49; C89 5.53 5.99 19.55; C90 6.51 7.04 20.09; C91 6.20 4.62 19.45; N92 5.09 6.36 18.22; H93 3.80 6.88 20.53; H94 3.62 5.15 20.16; H95 4.66 5.67 21.50; H96 7.34 7.19 19.40; H97 6.02 8.00 20.24; H98 6.91 6.70 21.05; H99 5.48 3.86 19.14; H100 6.61 4.33 20.42; H101 6.99 4.64 18.70; C102 2.64 4.43 17.55; N103 2.77 5.46 16.48; C104 1.45 6.11 16.31; H105 1.89 3.69 17.25; H106 3.59 3.94 17.71; H107 2.30 4.92 18.47; H108 0.69 5.36 16.06; H109 1.50 6.84 15.50; H110 1.17 6.63 17.23; C111 8.69 4.00 16.70; N112 8.12 5.33 16.55; C113 8.76 6.30 17.41; H114 8.13 3.27 16.12; H115 8.65 3.69 17.75; H116 9.75 3.95 16.39; H117 8.23 7.26 17.37; H118 9.81 6.49 17.14; H119 8.75 5.94 18.45"}, "notes_on_the_results": {"doubts": ["The path's start lies 1.15 eV above the adsorbed complex. No path up to it was converged, so a higher saddle may lie there. Or a much easier way may start from that complex.", "In the adsorbed complex the surface's own atoms have moments of 1.0 μB in all, where they had almost none. So an electron has already passed, or a bond has opened, and any value that counts from that state isn't from the unreacted gas.", "Another proposed path, which might be lower, came to nothing in DFT. The path has a hump, at which no saddle was found.", "At the saddle none of the step's own bonds is clearly forming or breaking: each is either well beyond a bond's length or little changed by the unstable mode, in which H96 moves most. So it's either a very loose saddle or that of another motion on the way, such as a group's turning. Values that rest on it are this path's, and a better path may lie lower."]}, "run_times": ["search for the step's paths with the learned potential PET-MAD and D3(BJ), 2 runs (119 atoms): 5,812 to 9,676 s each on 16 vCPUs (AMD EPYC).", "first guesses at the step's saddles with the learned potential PET-MAD and D3(BJ), 2 runs (119 atoms): 655 to 730 s each on 16 vCPUs (AMD EPYC).", "searches for saddles and their ends with a learned potential, and not DFT, 6 runs (119 atoms): 21 to 446 s each on one shared H100.", "turning groups about their bonds, with no energies, 2 runs: 5 s each on 4 vCPUs (AMD EPYC).", "relaxations with a learned potential, and not DFT, 3 runs (119 atoms): 43 to 64 s each on one shared H100.", "checks of the proposed structures with the learned potential PET-MAD and D3(BJ), 3 runs (119 atoms): 54 to 411 s each on 8 vCPUs (AMD EPYC, Intel Xeon).", "r²SCAN+rVV10 relaxation in VASP, with the learned potential PET-MAD choosing the steps, 27 runs (72 to 119 atoms): 328 to 5,704 s each on 32 vCPUs (AMD EPYC, Intel Xeon).", "r²SCAN+rVV10 single point in VASP, after a rough start in RPBE, 33 runs (72 to 119 atoms): 548 to 7,534 s each on 32 vCPUs (AMD EPYC, Intel Xeon).", "r²SCAN+rVV10 relaxation of a molecule in VASP, with the learned potential PET-MAD choosing the steps, 3 runs (47 atoms): 1,318 to 4,562 s each on 8 vCPUs (AMD EPYC).", "r²SCAN+rVV10 single point of a molecule in VASP, after a rough start in RPBE (47 atoms): 547 s on 8 vCPUs (AMD EPYC).", "r²SCAN+rVV10 search for saddles and their ends in VASP, with the learned potential PET-MAD choosing the steps, 2 runs (119 atoms): 16,086 to 70,295 s each on 32 vCPUs (AMD EPYC, Intel Xeon).", "search for the lowest product with the learned potential PET-MAD and D3(BJ) (119 atoms): 556 s on 16 vCPUs (AMD EPYC).", "rev-vdW-DF2 single point in VASP, after a rough start in RPBE, 8 runs (72 to 119 atoms): 863 to 2,002 s each on 16 vCPUs (AMD EPYC, Intel Xeon).", "RPBE single point in VASP, after a rough start in RPBE, 8 runs (72 to 119 atoms): 599 to 1,117 s each on 16 vCPUs (AMD EPYC, Intel Xeon).", "HSE06-D3(BJ) single point in VASP, after a rough start in RPBE, 10 runs (72 to 119 atoms): 1,088 to 35,281 s each on 32 vCPUs (AMD EPYC, Intel Xeon).", "rev-vdW-DF2 single point of a molecule in VASP, after a rough start in RPBE (47 atoms): 1,893 s on 8 vCPUs (AMD EPYC).", "RPBE single point of a molecule in VASP, after a rough start in RPBE (47 atoms): 875 s on 8 vCPUs (AMD EPYC).", "HSE06-D3(BJ) single point of a molecule in VASP, after a rough start in RPBE (47 atoms): 369 s on 8 vCPUs (AMD EPYC).", "rev-vdW-DF2 single point in VASP, after a rough start in RPBE, 2 runs (119 atoms): 417 to 579 s each on 32 vCPUs (AMD EPYC).", "RPBE single point in VASP, after a rough start in RPBE, 2 runs (119 atoms): 307 to 401 s each on 32 vCPUs (AMD EPYC, Intel Xeon).", "r²SCAN+rVV10 force constants by finite differences in VASP, 8 runs (72 to 119 atoms): 1,862 to 20,931 s each on 32 vCPUs (AMD EPYC, Intel Xeon).", "r²SCAN+rVV10 force constants by finite differences in VASP, 2 runs (47 atoms): 11,829 to 13,147 s each on 8 vCPUs (AMD EPYC, Intel Xeon)."]}